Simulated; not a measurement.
{"formula": "Cu2MoSe4", "space_group": "P-42m", "property": "point defect", "of": {"defect": "As on Se's site"}, "method": {"name": "HSE06 supercell at one k-point, with the atoms held where r²SCAN+rVV10 left them after a search in PBEsol, and corrected for its size", "program": "VASP 6.6.1, with our DFT code for the band gap and the permittivities, and pydefect 0.10.1 for the correction"}, "notes": ["Charges from +1 to −1 were calculated, in a supercell of 56 atoms whose images lie 11.0 Å apart. There, at one mean-value k-point, away from Γ, VASP relaxed nine defect structures with PBEsol, and then, with r²SCAN+rVV10, the best at each charge that the defect held. A relaxation stops, often at its first step in the second functional, once it is predicted to gain under 4 meV more in the first or 8 meV in the second, and that gain is counted. One that runs out of steps may have up to 50 meV left. The size correction (after Kumagai and Oba) uses a static permittivity of 6.4 to 8.6 by axis.", "Only the nearest neighbours are listed, so longer bonds may be left out.", "The remaining notes are on the crystal's structure and ground state.", "r²SCAN+rVV10 puts Cu's and Ag's filled d levels too high, so such a compound's gap is typically 0.6 to 1.1 eV too narrow, and can close."], "caution": "Some of these results are doubtful; see the notes after them.", "values": {"host_band_gap_eV": 1.35, "stable_charges": [0, -1], "transition_levels": [{"charges": "0/-1", "above_valence_band_eV": 0.85, "below_conduction_band_eV": 0.5}]}, "structure": {"cell": {"a": 5.497, "c": 5.48}, "sites": [["Cu", "2e", 0.5, 0, 0], ["Mo", "1a", 0, 0, 0], ["Se", "4n", 0.2441, 0.2441, 0.2566]], "relaxed_in": "r²SCAN+rVV10", "starting_structure": "a calculated one from the Alexandria database"}, "ground_state": {"method": "r²SCAN+rVV10", "program": "our DFT code", "energy_above_hull_meV_per_atom": 45, "magnetic_order": "none"}, "notes_on_the_results": {"notes": ["VASP then ran HSE06 on three of the defect's structures and on the perfect cell, with the atoms held. Those are the states that were stable in r²SCAN or might become so, and the hybrid hasn't tested any other charge. The valence-band top is the perfect cell's highest level, moved by r²SCAN's step from its k-point to the true top, and the gap of 1.4 eV is HSE06's by our DFT code.", "As the Fermi level rises through the gap, the defect's charge goes from 0 to −1. (0/−1) lies 0.85 eV above the valence-band top and 0.50 eV below the conduction-band bottom. No positive state was found to be stable in the gap (though the crossing (+1/0) lies only 0.04 eV inside the valence band).", "Counting from the valence-band top, the study from r²SCAN+rVV10's energies, in the same gap, has (+1/0) at 0.14 eV; (0/−1) at 0.88 eV.", "At a charge of −1, it has 1 Mo at 2.35 Å and 2 Cu at 2.40 Å, where Se had 1 Mo at 2.36 Å and 2 Cu at 2.40 Å. At a charge of 0, with one unpaired electron and 45% of the atoms' spin on one As and one Se, it has 2 Cu at 2.38 Å and 1 Mo at 2.39 Å, where Se had 1 Mo at 2.36 Å and 2 Cu at 2.40 Å.", "At a charge of +1 at least one starting structure didn't settle, or rearranged the whole cell, and is left out.", "The remaining notes are on the crystal's structure and ground state.", "Another structure of this formula, one built by analogy with a form of Cu₂WSe₄, in space group I-42m, lies 8 meV per atom below the crystal."], "on_the_method": {"known_error": "Only two deep acceptors' levels were checked, which were 0.06 and 0.13 eV deeper than measured."}}, "run_times": {"this_property": ["Our DFT code, r²SCAN single point, 2 runs (7 atoms): 7 s (54 k-points) and 14 s (250 k-points) on 4 vCPUs (AMD EPYC).", "Our DFT code, r²SCAN single point with band energies, 4 runs (7 atoms): from 11 s (108 k-points, bands at 4 k-points) to 22 s (128 k-points, bands at 99 k-points) on 4 vCPUs, summing to 61 s.", "Our DFT code, HSE06 single point with band energies (7 atoms, 5×5×5 k-mesh, bands at 6 k-points): 60 s on 16 vCPUs (AMD EPYC).", "Our DFT code, r²SCAN DFPT Γ-point phonons, permittivity and Born charges with their ground state (7 atoms, 128 k-points, further k-points of its own for the field's response): 34 s on 16 vCPUs (AMD EPYC).", "pydefect, finite-size charge corrections, 15 runs: 2 to 4 s each on 4 vCPUs, summing to 41 s.", "Its runs, timed or not, include those on the perfect crystal, and the semilocal search for the defect's structures."]}}